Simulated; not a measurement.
{"material": "amorphous SiO₂/largely crystalline HfO₂ with an oxide layer of 75% Al and 25% Po", "family": "dipole layers between amorphous silica and largely crystalline hafnia", "design": {"dopant": "Po", "codopant": "Al", "share": 75}, "added_cations_1e14_per_cm2": {"Al": 5.44, "Po": 1.81}, "method": "Learned potentials made this structure. NEP89 quenched the two films, and PET-MAD relaxed them, and then, with every mass set to 25 u, melted the middle of the stack at 5000 K, held it at 3200 K for 4.5 ps, cooled it to 1400 K in 9 ps and then to 100 K, and relaxed it. r²SCAN at 500 eV (PAW, Γ point, dipole correction) then relaxed it for up to 12 steps, towards 0.12 eV/Å. Atoms tagged 0 stayed where the potentials put them, and those tagged 2 moved as one body. The undoped stacks' and crystalline oxides' values were calculated beforehand in the DFT code, with the same PAW files. A threshold shift is the vacuum step of a blank, which is the same stack with a layer of HfO₂, less this stack's.", "check_against_measurements": "This method missed its check: for six elements, differences between mean shifts were 0.32 V off, where 0.25 was allowed and predicting no change gives 0.44. That supports a large change's direction, and not its size. The other quantities are unchecked. Measured with Al alone, in other stacks: +40 mV for each 10¹⁴/cm² (Suarez-Segovia et al., IEEE Electron Device Letters), and +0.12 V for 0.56 nm of its oxide (Zheng et al., IEEE Transactions on Electron Devices, 2022). No measured shift was compared for Po.", "limits": "There is no silicon channel, gate metal or fixed charge, and the layer was put at the interface by hand. The potentials have no explicit long-range electrostatics. PET-MAD's energies favour large dipoles more than r²SCAN's do, so it probably exaggerates differences between layers. The slab's free faces can set its gap. The melt's height is fixed by an assumed volume for each oxide, which the added thickness mostly repeats.", "note": "This is one small glass. Its step scatters from glass to glass by 0.6 to 1.2 V, depending on the layer, so only the mean of many is a prediction. A state's shares are as the DFT code divides it among the atoms, and another division would give other shares.", "zero_of_the_shifts": "The blank only adds HfO₂ to HfO₂, which should shift nothing, yet its vacuum step lies 0.26 ± 0.05 V from that of the stack with no layer, for an unknown cause. So the zero of these shifts is unsure by about that much, and those from the blank were mostly more negative than the measured ones.", "threshold_shift_of_all_cells_V": {"mean": -0.368, "standard_error": 0.079, "cells": 126, "mean_from_the_stack_with_no_layer": -0.106}, "r2SCAN": {"vacuum_step_hafnia_less_silica_eV": -1.754, "slab_gap_eV": 2.344, "highest_filled_state_shares": {"O": 0.94, "Si": 0.0, "Hf": 0.05, "Al": 0.0, "Po": 0.0}, "lowest_empty_state_shares": {"O": 0.43, "Si": 0.0, "Hf": 0.03, "Al": 0.01, "Po": 0.53}, "threshold_shift_V": 0.415, "largest_force_left_eV_per_angstrom": 0.098, "dopants": {"Al": {"effective_coordination_number": 4.38, "oxygen_bond_angstrom": 1.812, "share_of_its_oxygens_on_Si": 0.36, "share_of_its_oxygens_on_Hf": 0.59}, "Po": {"effective_coordination_number": 3.95, "oxygen_bond_angstrom": 2.112, "share_of_its_oxygens_on_Si": 0.12, "share_of_its_oxygens_on_Hf": 0.62}}, "Si_O_Si_bridges": 43, "oxygens_on_one_Si": 10, "O_O_bonds": 0}, "structure_from_the_learned_potentials": {"cell_angstrom": [10.5, 10.5, 29.0], "elements": "O Si O O O O Si O O O Si O O O Si O O Si O Si O Si O O O Si O Si Si O Si Si O O O O Si O O O O O Si O O O O O Si Si Si Si O O O O O O O O Si O O Si Si Si O O Si O Si O Hf O O O Hf Hf Hf O O O Hf Hf O O O Hf Hf O O Hf O O O O Hf O O Hf Hf Hf O O O O O O Hf O Hf O O O O O Hf O Hf Hf O Hf O Hf O O O O O O Hf O Hf O O O O O Hf Hf O O O O Al O Al Po Al O O O O O O Po O O O Al O Al Al O O", "tags": "101011110110010110111010100010111101110000100001001010100100000101101100222222211122122112121111122112221122211121212121212121212211221212111211111111111111111111111", "positions_angstrom": [[5.839, 2.015, 13.547], [9.276, 6.598, 8.876], [1.192, 10.236, 10.277], [2.996, 5.014, 5.158], [6.848, 2.4, 11.112], [8.994, 8.161, 12.191], [9.398, 4.112, 12.625], [10.352, 10.403, 12.586], [1.563, 6.036, 6.89], [8.773, 6.308, 10.34], [0.036, 0.576, 11.111], [9.256, 2.443, 7.443], [2.486, 1.594, 8.883], [8.039, 9.835, 13.94], [8.118, 1.306, 7.332], [8.991, 0.701, 10.577], [4.016, 5.954, 11.993], [5.619, 5.34, 8.43], [3.718, 0.216, 11.226], [2.71, 0.274, 9.905], [1.31, 2.664, 16.561], [3.418, 9.474, 7.413], [4.782, 5.97, 14.679], [8.483, 7.932, 8.357], [5.264, 9.417, 13.04], [4.455, 5.193, 5.861], [5.246, 6.572, 5.499], [1.819, 4.564, 6.226], [5.014, 9.682, 11.45], [4.248, 5.209, 7.519], [6.358, 5.652, 14.151], [0.754, 3.515, 10.396], [8.754, 5.593, 12.808], [9.864, 4.037, 11.076], [0.328, 7.123, 8.822], [4.698, 8.189, 10.799], [9.464, 9.239, 13.319], [1.974, 4.428, 10.991], [0.644, 3.569, 8.73], [4.739, 2.2, 7.576], [10.146, 8.079, 6.448], [4.772, 8.794, 6.837], [8.274, 6.774, 11.791], [6.522, 4.073, 7.91], [7.016, 1.912, 6.298], [3.622, 9.763, 9.015], [6.17, 6.789, 7.957], [6.381, 10.332, 10.79], [5.922, 2.996, 6.819], [5.887, 7.631, 6.584], [7.385, 1.046, 10.345], [8.675, 8.676, 6.932], [6.932, 4.812, 15.43], [8.685, 10.321, 6.98], [0.797, 2.019, 11.058], [0.257, 4.085, 6.123], [2.465, 3.141, 6.747], [6.673, 6.898, 11.616], [2.119, 8.528, 7.266], [7.323, 1.287, 8.747], [10.026, 3.853, 7.576], [3.101, 0.407, 6.68], [5.366, 3.873, 5.559], [5.164, 6.657, 11.089], [0.922, 7.451, 7.328], [6.751, 2.978, 12.652], [6.258, 4.547, 12.916], [9.201, 5.213, 7.977], [2.867, 4.803, 12.328], [5.317, 5.479, 9.971], [3.167, 1.871, 7.428], [7.318, 8.254, 6.094], [9.771, 2.415, 22.312], [8.416, 9.418, 23.772], [3.165, 5.914, 23.782], [8.415, 5.914, 23.774], [9.784, 5.913, 22.305], [7.114, 4.162, 23.411], [9.783, 9.416, 22.303], [2.268, 6.926, 19.055], [6.395, 4.09, 17.771], [7.144, 2.096, 19.72], [1.869, 7.664, 23.412], [7.12, 7.665, 23.403], [3.291, 9.001, 17.87], [8.357, 0.678, 21.822], [5.966, 2.417, 23.84], [3.237, 2.401, 16.912], [8.028, 7.307, 19.832], [3.107, 4.157, 21.831], [4.508, 5.688, 20.166], [1.861, 0.666, 23.419], [2.358, 5.915, 16.109], [4.345, 9.457, 20.237], [8.521, 8.933, 16.446], [5.927, 9.281, 15.807], [6.301, 3.794, 19.785], [0.713, 2.415, 23.842], [5.636, 4.162, 22.027], [5.063, 5.138, 16.626], [2.961, 4.182, 19.726], [4.531, 5.915, 22.31], [0.388, 4.162, 22.029], [5.976, 5.92, 23.832], [0.107, 3.823, 13.657], [9.029, 7.201, 18.086], [3.12, 7.667, 21.828], [5.635, 0.669, 22.027], [4.519, 2.416, 22.319], [2.208, 2.077, 18.984], [2.944, 0.137, 19.438], [9.584, 3.942, 17.16], [5.977, 9.413, 23.833], [2.098, 5.701, 13.488], [5.646, 7.666, 22.016], [6.714, 6.811, 16.839], [7.114, 0.668, 23.411], [9.825, 2.127, 20.103], [4.531, 9.416, 22.311], [0.462, 7.818, 19.24], [3.157, 2.418, 23.8], [4.269, 7.593, 19.372], [8.358, 4.156, 21.823], [0.286, 2.806, 18.448], [0.724, 5.918, 23.836], [1.359, 9.577, 19.698], [3.165, 9.418, 23.784], [4.515, 2.808, 20.193], [0.387, 0.669, 22.028], [3.106, 0.678, 21.833], [4.013, 9.858, 16.078], [4.03, 0.746, 17.672], [1.862, 4.162, 23.418], [8.408, 2.417, 23.791], [3.752, 4.109, 17.908], [0.398, 7.665, 22.019], [9.53, 6.148, 15.761], [8.371, 7.667, 21.818], [8.491, 0.676, 19.631], [8.056, 5.413, 17.238], [9.212, 9.229, 20.038], [0.723, 9.412, 23.835], [6.949, 7.156, 14.056], [9.89, 6.393, 20.258], [9.941, 7.862, 16.069], [1.083, 4.387, 19.234], [2.54, 7.404, 17.153], [0.53, 4.635, 15.528], [4.256, 2.458, 14.104], [6.335, 8.162, 18.997], [0.803, 7.994, 17.192], [4.293, 6.788, 17.524], [9.611, 0.981, 17.824], [3.089, 8.22, 15.361], [8.322, 2.983, 13.074], [8.355, 0.462, 16.265], [7.236, 10.401, 17.901], [3.556, 1.085, 15.119], [10.318, 8.628, 14.533], [6.541, 8.858, 14.083], [3.406, 3.42, 12.938], [6.864, 8.53, 17.276], [3.104, 6.592, 14.612], [7.481, 5.456, 19.434], [4.33, 3.461, 15.581]]}, "structure_after_r2SCAN": {"cell_angstrom": [10.5, 10.5, 29.0], "elements": "O Si O O O O Si O O O Si O O O Si O O Si O Si O Si O O O Si O Si Si O Si Si O O O O Si O O O O O Si O O O O O Si Si Si Si O O O O O O O O Si O O Si Si Si O O Si O Si O Hf O O O Hf Hf Hf O O O Hf Hf O O O Hf Hf O O Hf O O O O Hf O O Hf Hf Hf O O O O O O Hf O Hf O O O O O Hf O Hf Hf O Hf O Hf O O O O O O Hf O Hf O O O O O Hf Hf O O O O Al O Al Po Al O O O O O O Po O O O Al O Al Al O O", "tags": "101011110110010110111010100010111101110000100001001010100100000101101100222222211122122112121111122112221122211121212121212121212211221212111211111111111111111111111", "positions_angstrom": [[5.857, 2.05, 13.487], [9.276, 6.598, 8.876], [1.201, 10.251, 10.275], [2.996, 5.014, 5.158], [6.879, 2.44, 11.068], [9.016, 8.19, 12.149], [9.412, 4.135, 12.612], [10.388, 10.419, 12.578], [1.563, 6.036, 6.89], [8.773, 6.305, 10.335], [0.055, 0.6, 11.11], [9.256, 2.443, 7.443], [2.486, 1.594, 8.883], [8.069, 9.866, 13.893], [8.118, 1.306, 7.332], [9.009, 0.731, 10.584], [4.002, 6.019, 11.971], [5.619, 5.34, 8.43], [3.732, 0.248, 11.218], [2.718, 0.282, 9.9], [1.388, 2.72, 16.443], [3.418, 9.474, 7.413], [4.835, 5.995, 14.606], [8.483, 7.932, 8.357], [5.28, 9.459, 13.038], [4.455, 5.193, 5.861], [5.246, 6.572, 5.499], [1.819, 4.564, 6.226], [5.03, 9.722, 11.443], [4.248, 5.209, 7.519], [6.408, 5.678, 14.071], [0.752, 3.53, 10.385], [8.772, 5.622, 12.795], [9.864, 4.047, 11.062], [0.328, 7.123, 8.822], [4.711, 8.234, 10.793], [9.492, 9.254, 13.293], [1.966, 4.471, 10.944], [0.644, 3.569, 8.73], [4.739, 2.2, 7.576], [10.146, 8.079, 6.448], [4.772, 8.794, 6.837], [8.286, 6.803, 11.776], [6.522, 4.073, 7.91], [7.016, 1.912, 6.298], [3.622, 9.763, 9.015], [6.17, 6.789, 7.957], [6.403, 10.364, 10.802], [5.922, 2.996, 6.819], [5.887, 7.631, 6.584], [7.408, 1.069, 10.342], [8.675, 8.676, 6.932], [6.999, 4.816, 15.324], [8.685, 10.321, 6.98], [0.818, 2.044, 11.067], [0.257, 4.085, 6.123], [2.465, 3.141, 6.747], [6.682, 6.934, 11.582], [2.119, 8.528, 7.266], [7.323, 1.287, 8.747], [10.026, 3.853, 7.576], [3.101, 0.407, 6.68], [5.366, 3.873, 5.559], [5.169, 6.698, 11.063], [0.922, 7.451, 7.328], [6.774, 3.015, 12.601], [6.278, 4.586, 12.83], [9.201, 5.213, 7.977], [2.869, 4.839, 12.266], [5.301, 5.501, 9.967], [3.167, 1.871, 7.428], [7.318, 8.254, 6.094], [9.908, 2.365, 22.196], [8.553, 9.368, 23.657], [3.302, 5.864, 23.666], [8.553, 5.864, 23.658], [9.921, 5.863, 22.189], [7.251, 4.112, 23.296], [9.92, 9.366, 22.188], [2.346, 6.977, 18.95], [6.478, 4.069, 17.648], [7.286, 2.125, 19.647], [2.006, 7.614, 23.296], [7.258, 7.615, 23.288], [3.37, 9.044, 17.731], [8.494, 0.628, 21.706], [6.103, 2.366, 23.724], [3.309, 2.415, 16.801], [8.136, 7.269, 19.726], [3.244, 4.107, 21.715], [4.616, 5.629, 20.048], [1.998, 0.616, 23.304], [2.396, 5.943, 16.026], [4.448, 9.412, 20.122], [8.542, 8.991, 16.422], [5.991, 9.324, 15.756], [6.373, 3.785, 19.648], [0.85, 2.365, 23.726], [5.773, 4.112, 21.912], [5.13, 5.152, 16.544], [3.032, 4.081, 19.628], [4.668, 5.865, 22.194], [0.525, 4.112, 21.913], [6.113, 5.87, 23.716], [0.115, 3.848, 13.644], [9.1, 7.204, 17.958], [3.257, 7.617, 21.712], [5.772, 0.619, 21.912], [4.656, 2.366, 22.203], [2.302, 2.077, 18.863], [3.088, 0.128, 19.314], [9.632, 3.921, 17.07], [6.114, 9.363, 23.718], [2.1, 5.699, 13.454], [5.783, 7.616, 21.9], [6.759, 6.788, 16.754], [7.251, 0.617, 23.295], [9.96, 2.066, 19.987], [4.668, 9.366, 22.196], [0.549, 7.858, 19.137], [3.294, 2.368, 23.684], [4.335, 7.542, 19.292], [8.495, 4.106, 21.707], [0.353, 2.796, 18.316], [0.861, 5.868, 23.72], [1.485, 9.611, 19.588], [3.302, 9.368, 23.668], [4.616, 2.729, 20.076], [0.524, 0.619, 21.913], [3.243, 0.628, 21.717], [4.058, 9.887, 15.945], [4.144, 0.771, 17.534], [2.0, 4.112, 23.302], [8.545, 2.366, 23.675], [3.845, 4.107, 17.825], [0.535, 7.615, 21.903], [9.601, 6.16, 15.686], [8.508, 7.617, 21.702], [8.583, 0.662, 19.547], [8.139, 5.402, 17.124], [9.336, 9.205, 19.927], [0.86, 9.362, 23.719], [6.996, 7.187, 13.998], [10.005, 6.385, 20.128], [9.945, 7.881, 16.052], [1.174, 4.371, 19.078], [2.607, 7.451, 17.05], [0.608, 4.676, 15.464], [4.266, 2.488, 14.004], [6.416, 8.1, 18.924], [0.868, 8.034, 17.099], [4.344, 6.8, 17.425], [9.627, 0.98, 17.663], [3.15, 8.233, 15.252], [8.331, 3.015, 13.063], [8.234, 0.482, 16.262], [7.205, 10.415, 17.902], [3.572, 1.126, 15.014], [10.329, 8.622, 14.502], [6.588, 8.883, 14.029], [3.424, 3.454, 12.849], [6.892, 8.498, 17.22], [3.155, 6.604, 14.527], [7.587, 5.423, 19.333], [4.363, 3.501, 15.472]]}, "run_times": ["melt and quench of 2 cells with the learned potential PET-MAD, 64 runs (165 atoms): 3,810 to 7,407 s each on 4 vCPUs (AMD EPYC).", "r²SCAN relaxation, 127 runs (165 atoms): 298 to 1,766 s each on 16 vCPUs (AMD EPYC, Intel Xeon).", "HSE06 single point, 4 runs (165 atoms): 636 to 881 s each on 16 vCPUs (AMD EPYC, Intel Xeon)."]}